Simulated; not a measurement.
{"formula": "Na2USiO6", "space_group": "I4_1/acd", "property": "electric field gradients and quadrupole couplings", "method": {"name": "r²SCAN", "program": "dft", "known_error": "In our tests on 74 crystals, 83 quadrupole couplings of various elements lay typically 10% from the measured ones, and within 25% four times in five, though small ones can be far off."}, "notes": ["The gradients are for atoms at rest. Vzz is the tensor's principal value of largest size. A coupling is the size of eQVzz/h, for the isotope's tabulated quadrupole moment Q (Stone, IAEA, INDC(NDS)-0833, 2021). A site's number counts its element's sites in the structure's order. The gradients are calculated with harder PAW data than usual, which can change the gradients at elements other than U by about a tenth.", "Spin–orbit coupling is left out, which can move the gradients at and beside U. In our tests it moved some heavy elements' by next to nothing, and Bi's in Bi₂Se₃ by over half.", "The remaining notes are on the crystal's structure and ground state.", "A real form can lie above another if it is made at high pressure or temperature. DFT can also misrank two forms, as r²SCAN puts rutile above anatase, and hcp Co above bcc.", "Where empty 5f levels set the gap, that in r²SCAN can be far narrower than a hybrid functional's, and we haven't tested it against measurement.", "With spin–orbit coupling a gap in r²SCAN is usually too narrow, so it needn't be nearer the real one than the gap without."], "caution": "The crystal's structure or ground state is in some doubt; see the notes after the results.", "structure": {"origin_choice": 2, "cell": {"a": 12.674, "c": 13.873}, "sites": [["Na", "8a", 0, 0.25, 0.375], ["Na", "8b", 0, 0.25, 0.125], ["Na", "16f", 0.1914, 0.4414, 0.125], ["U", "16c", 0, 0, 0], ["Si", "16e", 0.0894, 0, 0.25], ["O", "32g", 0.017, 0.0286, 0.1564], ["O", "32g", 0.0675, 0.1304, 0.4956], ["O", "32g", 0.1517, 0.0822, 0.9728]], "relaxed_in": "r²SCAN", "starting_structure": "a calculated one from the Materials Project"}, "values": {"sites": {"Na1": {"Vzz_1e21_V_per_m2": -0.63, "asymmetry": 0.0, "isotope": "23Na", "quadrupole_coupling_size_MHz": 1.58, "highest_NQR_line_MHz": 0.789}, "Na2": {"Vzz_1e21_V_per_m2": 0.82, "asymmetry": 0.19, "isotope": "23Na", "quadrupole_coupling_size_MHz": 2.07, "highest_NQR_line_MHz": 1.04}, "Na3": {"Vzz_1e21_V_per_m2": -1.57, "asymmetry": 0.56, "isotope": "23Na", "quadrupole_coupling_size_MHz": 3.96, "highest_NQR_line_MHz": 2.08}, "U": {"Vzz_1e21_V_per_m2": 77.9, "asymmetry": 0.25, "Vzz_axis": "at right angles to c (towards a neighbouring O)"}, "Si": {"Vzz_1e21_V_per_m2": 0.84, "asymmetry": 0.62}, "O1": {"Vzz_1e21_V_per_m2": 5.14, "asymmetry": 0.4, "isotope": "17O", "quadrupole_coupling_size_MHz": 3.18, "highest_NQR_line_MHz": 0.926}, "O2": {"Vzz_1e21_V_per_m2": 1.2, "asymmetry": 0.75, "isotope": "17O", "quadrupole_coupling_size_MHz": 0.743, "highest_NQR_line_MHz": 0.205}, "O3": {"Vzz_1e21_V_per_m2": 5.13, "asymmetry": 0.35, "isotope": "17O", "quadrupole_coupling_size_MHz": 3.18, "highest_NQR_line_MHz": 0.931}}}, "ground_state": {"method": "r²SCAN", "program": "dft", "energy_above_hull_meV_per_atom": 49, "magnetic_order": "none"}, "notes_on_the_results": {"notes": ["The remaining notes are on the crystal's structure and ground state.", "Another structure of this formula, one built by analogy with a form of Na₂UGeO₆, in space group P4_2/m, lies 49 meV per atom below the crystal.", "The ground state's band edges weren't searched for again with spin–orbit coupling, so its gap with that may be too wide."]}, "run_times": {"this_property": ["r²SCAN single point with electric field gradients (80 atoms, 45 k-points, 800 eV cutoff): 2.3 min on 16 vCPUs (Intel Xeon)."]}}